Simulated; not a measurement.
{"formula": "SnHPO3", "space_group": "Cc", "property": "dielectric response", "method": {"name": "r²SCAN perturbation theory for the field, and r²SCAN+rVV10 finite displacements for the vibrations, at 0 K", "program": "dft"}, "notes": ["Any group that turns in the real crystal, and would add to the static permittivity, is held here in one orientation.", "The indices and the reflectance, at normal incidence, hold well below the gap and above the vibrations, and the polarisability is by Clausius and Mossotti's relation. A single permittivity is a mean over directions, and the single index and the reflectance follow from the mean electronic permittivity. The principal indices are listed lowest first, and the birefringence is their spread.", "Tensors have x along a and y in the plane of a and b, and a Born tensor is that of the atom at its site's listed position, with a row for each direction of the field. An element's sites are numbered in the structure's order.", "The listed frequencies are harmonic, at Γ and transverse, with each degenerate set given once. Stability away from Γ wasn't calculated.", "The static permittivity is for a cell that keeps its shape, so it leaves out any part from a piezoelectric strain.", "The values leave out spin–orbit coupling.", "The remaining notes are on the crystal's structure and ground state.", "The gap in r²SCAN+rVV10 is typically 20 to 30% too narrow, by our tests."], "structure": {"cell": {"a": 7.053, "b": 12.112, "c": 4.649, "beta": 122.48}, "sites": [["Sn", "4a", 0, 0.1333, 0], ["H", "4a", 0.055, 0.44, 0.5662], ["P", "4a", 0.3983, 0.1381, 0.8413], ["O", "4a", 0.0363, 0.2803, 0.2772], ["O", "4a", 0.2231, 0.0745, 0.5239], ["O", "4a", 0.2953, 0.1937, 0.0248]], "relaxed_in": "r²SCAN+rVV10", "starting_structure": "a measured one from the Crystallography Open Database"}, "values": {"static_permittivity": 9.21, "electronic_permittivity": 3.49, "ionic_permittivity": 5.72, "refractive_index": 1.87, "principal_refractive_indices": [1.831, 1.882, 1.892], "birefringence": 0.061, "reflectance_below_the_gap": 0.092, "electronic_polarisability_Å3_per_formula_unit": 9.07, "static_permittivity_tensor": [[8.82, 0, 0.36], [0, 9.16, 0], [0.36, 0, 9.66]], "electronic_permittivity_tensor": [[3.51, 0, -0.1], [0, 3.54, 0], [-0.1, 0, 3.42]], "born_charges_e": [{"site": "Sn", "mean": 2.98, "tensor": [[2.87, -0.45, 0.1], [-0.31, 3.09, -0.01], [0.11, -0.35, 2.98]]}, {"site": "H", "mean": -0.33, "tensor": [[-0.33, -0.06, -0.03], [0.01, -0.31, -0.08], [-0.01, -0.02, -0.36]]}, {"site": "P", "mean": 3.38, "tensor": [[4.04, 0.24, -0.47], [0.77, 2.9, 0.52], [-0.62, 0.88, 3.2]]}, {"site": "O1", "mean": -2.04, "tensor": [[-2.24, 1.07, 0.35], [0.96, -2.57, -0.72], [0.15, -0.49, -1.32]]}, {"site": "O2", "mean": -2.0, "tensor": [[-1.26, -0.28, -0.36], [-0.31, -1.68, -0.38], [-0.35, -0.4, -3.06]]}, {"site": "O3", "mean": -1.99, "tensor": [[-3.09, 0.1, 0.4], [-0.18, -1.43, -0.47], [0.72, -0.68, -1.45]]}], "infrared_active_frequencies_cm-1": [76, 81, 100, 136, 147, 151, 164, 181, 190, 242, 243, 258, 291, 307, 344, 452, 457, 490, 498, 542, 549, 976, 987, 998, 999, 1019, 1030, 1031, 1031, 1079, 1087, 2447, 2451], "permittivity_that_each_adds": [1.06, 0.52, 0.1, 0.51, 0.46, 0.67, 0.04, 0.47, 0.02, 0.37, 0.03, 0.18, 0.19, 0.09, 0.01, 0.05, 0.0, 0.12, 0.03, 0.11, 0.05, 0.03, 0.09, 0.11, 0.01, 0.14, 0.01, 0.03, 0.07, 0.06, 0.08, 0.0, 0.0], "other_optical_frequencies_cm-1": [], "highest_polar_longitudinal_frequency_cm-1": 2455}, "ground_state": {"method": "r²SCAN+rVV10", "program": "dft", "energy_above_hull_meV_per_atom": 6, "magnetic_order": "none"}, "notes_on_the_results": {"notes": ["Light that passes straight through the layers has indices of 1.831 and 1.892, which differ by 0.061.", "For a field straight across the layers the static permittivity is 9.16. Of the 5.72 that the ions add to the mean permittivity, 1.06 comes from the vibration at 76 cm⁻¹ (kinetic energy 72% Sn and 23% O), 0.67 from that at 151 cm⁻¹ (53% O, 31% Sn and 15% P) and 0.52 from that at 81 cm⁻¹ (78% Sn and 14% O). The polar vibrations' mean frequency, weighted by what each adds and taken over inverse squares, is 122 cm⁻¹.", "The lowest optical vibration's kinetic energy is 72% Sn and 23% O, and the highest one's 97% H."], "on_the_method": {"known_error": "In our tests against measurements, in r²SCAN, electronic permittivities of main-group and closed-shell compounds were typically 4% too high (65 crystals), and static ones under 20 were 4% off (85, mostly measured at room temperature), but no tested crystal was molecular or hydrogen-bonded."}}, "run_times": {"this_property": ["r²SCAN+rVV10 finite-difference Γ-point phonons with their ground state (12 atoms, 60 k-points): 42 s on 16 vCPUs (AMD EPYC).", "r²SCAN DFPT permittivity and Born charges with their ground state (12 atoms, 60 k-points, further k-points of its own for the field's response): 12 s on 16 vCPUs (AMD EPYC).", "Together these used 14 vCPU-minutes."]}}